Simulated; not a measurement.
{"formula": "SiF4", "space_group": "I-43m", "property": "relaxed structure and formation energy", "method": {"name": "r²SCAN+rVV10", "program": "dft", "known_error": "On crystals of molecules or chains in our tests, it missed measured formation enthalpies by 0.07 eV per atom and volumes by 3% on average; but in 131 F-rich crystals, r²SCAN+rVV10, mostly without a U, made every volume smaller than the measured one, by 6% on average. Its competing phases and elements may have used any of our builds. Put on one zero, their energies agreed within 0.13 meV per atom in nine of ten, but about one magnetic run in fifty ended in another state."}, "notes": ["A learned potential took the relaxation's first steps, and DFT finished it. No distortion of lower symmetry was looked for, except any that an order of spins or orbitals brings, so the crystal may be unstable against one.", "The hull is built from a list of measured and predicted phases of these elements, in the same method. Most of those were relaxed by a learned potential and then loosely by DFT, which in a few left the potential's cell as it was.", "The cohesive energy is relative to free atoms, and not to free molecules.", "The formation energy is relative to diamond Si and F₂ molecules.", "In a crystal of molecules, the gap in r²SCAN+rVV10 was typically 35 to 45% narrower than by G₀W₀ in our tests."], "caution": "Some of these results are doubtful; see the notes after them.", "values": {"formation_energy_eV_per_atom": -3.401, "energy_above_hull_meV_per_atom": 0, "cohesive_energy_eV_per_atom": 5.07, "band_gap_eV": 8.8, "gap_is_direct": false, "least_direct_gap_eV": 9.59, "density_g_per_cm3": 2.4, "volume_Å3_per_atom": 14.41, "magnetic_order": "none", "dimensions_of_bonding": 0, "is_polar": false, "nearest_neighbours_Å": {"Si–F": 1.56}, "neighbours": {"Si": "4 F at 1.56 Å [SiF₄ tetrahedron]", "F": "1 Si at 1.56 Å"}, "lowest_mixture_of_other_formulas": [{"formula": "F2", "space_group": "Cmce", "share_of_atoms": 0.8, "formation_energy_eV_per_atom": -0.092, "structure_is_from": "the Materials Project"}, {"formula": "Si", "share_of_atoms": 0.2}], "energy_above_that_mixture_meV_per_atom": -3327}, "measured": ["Measured at an unlisted temperature: a = 5.410 Å (Gazzetta Chimica Italiana 60, 911, 1930; COD 1010134). Cells that old were often given in kX units, and so may be 0.2% too short. The relaxed volume is 9.0% smaller. In the measured cell, the relaxed fractional coordinates put every atom within 0.01 Å of its measured place.", "The measured melting point is 186 K, at the triple point, by calorimetry (assessed by Lyman and Noda, Journal of Physical and Chemical Reference Data, 2001).", "The measured enthalpy of sublimation is 26.3 kJ/mol, from 122 to 159.6 K, from the measured vapour pressure (Hanson and Santos, ORNL/TM-2022/2432, 2022).", "Measured: density 2.12 g/cm³ (cubic).", "Measured: volume 15.83 Å³/atom (diffraction)."], "structure": {"cell": {"a": 5.242}, "sites": [["Si", "2a", 0, 0, 0], ["F", "8c", 0.172, 0.172, 0.172]], "relaxed_in": "r²SCAN+rVV10", "before_relaxation": {"source": "a measured one from the Crystallography Open Database", "space_group": "I-43m", "cell": {"a": 5.41}, "sites": [["Si", "2a", 0, 0, 0], ["F", "8c", 0.172, 0.172, 0.172]]}}, "notes_on_the_results": {"notes": ["Its volume ends 9% smaller than in the measured structure from which it began. The calculation leaves out thermal and zero-point expansion.", "The strongest bonds, judged by their lengths, form separate SiF₄ groups, and the shortest contact between those is F–F at 2.87 Å.", "Learned potentials relaxed some other structures of this formula and put them higher, and DFT didn't calculate them, so one may still be lower.", "No moments survive from a start with parallel spins.", "The band gap is indirect, from H to Γ. The least direct gap lies at a point near k = (0.04, 0.04, 0). Here k is in the reciprocal axes of the conventional cell."]}, "run_times": {"relaxation_and_ground_state": ["r²SCAN+rVV10 single point (5 atoms, 5×5×5 k-mesh, spin-polarised): 4 s on 4 vCPUs (Intel Xeon 6975P-C).", "r²SCAN+rVV10 relaxation (5 atoms, 5×5×5 k-mesh, 7 steps): 4 s on 4 vCPUs (Intel Xeon 6975P-C).", "r²SCAN+rVV10 relaxation (5 atoms, 8×8×8 k-mesh, 2 steps): 3 s on 16 vCPUs (AMD EPYC).", "r²SCAN+rVV10 single point with band energies, 2 runs (5 atoms, 5×5×5 k-mesh): 3 s (bands at 11 k-points) and 4 s (bands at 47 k-points) on 4 vCPUs.", "Together these used 1.8 vCPU-minutes."]}}